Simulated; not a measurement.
{"formula": "HfZrNi2Ge4", "space_group": "P4mm", "property": "relaxed structure and formation energy", "method": {"name": "r²SCAN", "program": "dft", "known_error": "On magnetic metals in our tests, it missed measured formation enthalpies by 0.08 eV per atom and volumes by 2% on average. Its competing phases and elements may have used any of our builds. Put on one zero, their energies agreed within 0.13 meV per atom in nine of ten, but about one magnetic run in fifty ended in another state."}, "notes": ["A learned potential took the relaxation's first steps, and DFT finished it. No distortion of lower symmetry was looked for, except any that an order of spins or orbitals brings, so the crystal may be unstable against one.", "The values with spin–orbit coupling rest on a further run, with no atom moved and the spins started along c. All the others leave it out.", "The hull is built from a list of measured and predicted phases of these elements, in the same method. Most of those were relaxed by a learned potential and then loosely by DFT, which in a few left the potential's cell as it was.", "In our tests the cohesive energies of 22 transition metals missed by 0.4 eV per atom on average, and a compound carries its elements' errors in proportion.", "The states at the Fermi level are averaged over about 0.1 eV.", "A label such as Ge1 counts that element's sites, in the structure's order.", "Our list of phases has no other structure of this formula, so none was compared."], "caution": "Some of these results are doubtful; see the notes after them.", "values": {"formation_energy_eV_per_atom": -0.552, "energy_above_hull_meV_per_atom": 69, "cohesive_energy_eV_per_atom": 5.16, "band_gap_eV": 0.0, "states_at_fermi_level_per_eV_per_atom": 0.55, "unenhanced_sommerfeld_coefficient_mJ_per_K2_per_mol_of_atoms": 1.29, "density_g_per_cm3": 8.81, "volume_Å3_per_atom": 15.96, "magnetic_order": "ferromagnetic", "kind_of_order_is_decided_in_this_method": false, "net_moment_μB_per_formula_unit": 1.09, "formation_energy_with_spin_orbit_eV_per_atom": -0.552, "band_gap_with_spin_orbit_eV": 0.0, "states_at_fermi_level_with_spin_orbit_per_eV_per_atom": 0.55, "dimensions_of_bonding": 3, "is_polar": true, "nearest_neighbours_Å": {"Ni–Ge": 2.38, "Ge–Ge": 2.67, "Hf–Ge": 2.79, "Zr–Ge": 2.81}, "neighbours": {"Hf": "8 Ge (4 at 2.79 and 4 at 2.87 Å) and 4 Ni at 2.96 Å [distorted cuboctahedron]", "Zr": "8 Ge (4 at 2.81 and 4 at 2.89 Å) and 4 Ni at 3.01 Å [distorted cuboctahedron]", "Ni": "4 Ge at 2.38 Å, 4 Ni at 2.67 Å, 2 Hf at 2.96 Å and 2 Zr at 3.01 Å [distorted cuboctahedron]", "Ge1": "4 Ni at 2.38 Å and 4 Zr at 2.81 Å", "Ge2": "4 Ni at 2.38 Å and 4 Hf at 2.79 Å", "Ge3": "4 Ge at 2.67 Å, 2 Hf at 2.87 Å and 2 Zr at 2.89 Å"}, "shortest_distances_of_other_pairs_Å": {"Hf–Hf": 3.77, "Zr–Zr": 3.77}, "lowest_mixture_of_other_formulas": [{"formula": "HfNiGe", "space_group": "F-43m", "share_of_atoms": 0.375, "formation_energy_eV_per_atom": -0.802, "structure_is_by_analogy": true}, {"formula": "ZrNiGe", "space_group": "F-43m", "share_of_atoms": 0.375, "formation_energy_eV_per_atom": -0.855, "structure_is_by_analogy": true}, {"formula": "Ge", "share_of_atoms": 0.25}], "energy_above_that_mixture_meV_per_atom": 69}, "structure": {"cell": {"a": 3.772, "c": 8.978}, "sites": [["Hf", "1a", 0, 0, 0], ["Zr", "1b", 0.5, 0.5, 0.4843], ["Ni", "2c", 0.5, 0, 0.7463], ["Ge", "1a", 0, 0, 0.5839], ["Ge", "1b", 0.5, 0.5, 0.9075], ["Ge", "2c", 0.5, 0, 0.2409]], "relaxed_in": "r²SCAN", "before_relaxation": {"source": "a calculated one from the Open Quantum Materials Database", "space_group": "P4mm", "cell": {"a": 3.826, "c": 8.87}, "sites": [["Hf", "1a", 0, 0, 0], ["Zr", "1b", 0.5, 0.5, 0.4912], ["Ni", "2c", 0.5, 0, 0.7497], ["Ge", "1a", 0, 0, 0.5845], ["Ge", "1b", 0.5, 0.5, 0.9129], ["Ge", "2c", 0.5, 0, 0.2445]]}}, "notes_on_the_results": {"notes": ["The formation energy is relative to hcp Hf, ω-Zr (lower in r²SCAN than its usual form), ferromagnetic fcc Ni and diamond Ge.", "The magnetic order is undecided, since the lowest states are too close to rank with confidence. DFT often gives a metal weak moments that the real one lacks, so this one's may not be real."]}, "run_times": {"relaxation_and_ground_state": ["The learned potential PET-OMat, first guess at the structure, which DFT may not use (8 atoms): 7 s on 4 vCPUs (Intel Xeon).", "r²SCAN single point, 9 runs: from 8 s (8 atoms, 256 k-points, light settings) to 40 s (8 atoms, 726 k-points, spin-polarised) on 4 vCPUs, summing to 3.6 min.", "r²SCAN single point, 4 runs (spin-polarised): from 17 s (16 atoms, 392 k-points) to 40 s (32 atoms, 98 k-points, light settings) on 16 vCPUs (AMD EPYC), summing to 1.8 min.", "r²SCAN relaxation, 6 runs (spin-polarised): from 18 s (8 atoms, 784 k-points, 4 steps) to 2.3 min (16 atoms, 392 k-points, 4 steps) on 16 vCPUs, summing to 5.3 min.", "r²SCAN relaxation (8 atoms, 294 k-points, 5 steps): 19 s on 4 vCPUs (AMD EPYC).", "r²SCAN single point, 3 runs (spin-polarised, light settings): from 45 s to 1.8 min (both of those: 32 atoms, 64 k-points) on 16 vCPUs, summing to 3.3 min.", "r²SCAN single point (16 atoms, 128 k-points, spin-polarised, light settings): 5.4 min on 4 vCPUs (Intel Xeon).", "r²SCAN single point with band energies (8 atoms, 784 k-points, bands at 178 k-points, spin-polarised): 21 s on 16 vCPUs (AMD EPYC).", "r²SCAN single point with density of states (8 atoms, 144 k-points, 1,152-point k-mesh for the density of states, spin-polarised): 15 s on 16 vCPUs (Intel Xeon).", "r²SCAN+SOC single point with density of states (8 atoms, 144 k-points, 1,152-point k-mesh for the density of states): 25 s on 16 vCPUs (AMD EPYC).", "Together these used 3.7 vCPU-hours."]}}